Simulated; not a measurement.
{"formula": "LaCe3Pm2N6", "space_group": "C2/m", "property": "relaxed structure and formation energy", "method": {"name": "r²SCAN", "program": "our DFT code", "known_error": "On compounds of trivalent lanthanides with 4f in the core in our tests, it missed measured volumes by 1.5% and five formation enthalpies by 0.1 eV per atom on average. Its competing phases and elements may have used any of our builds. Put on one zero, their energies agreed within 0.13 meV per atom in nine of ten, but about one magnetic run in fifty ended in another state."}, "notes": ["A learned potential took the relaxation's first steps, and DFT finished it. No distortion of lower symmetry was looked for, except any that an order of spins or orbitals brings, so the crystal may be unstable against one.", "The hull is built from a list of measured and predicted phases of these elements, in the same method. Most of those were relaxed by a learned potential and then loosely by DFT, which in a few left the potential's cell as it was.", "The density takes Pm's mass number as 145.", "The states at the Fermi level are averaged over about 0.1 eV.", "A label such as Ce1 counts that element's sites, in the structure's order.", "Our list of phases has no other structure of this formula, so none was compared.", "Pm is calculated as trivalent, with its 4f electrons held in the core, so their moment and levels are left out. Its PAW file is pslibrary's, regenerated with an added f projector that was set by agreement with VASP.", "Holding 4f in the core leaves false steps in formation energy from one lanthanide to the next. The energy above the hull mostly cancels these steps. r²SCAN leaves the 4f electron of trivalent Ce at the Fermi level, which can make an insulator a metal. A partly filled 4f shell has several states in r²SCAN, and a calculation can end in one that is up to 0.1 eV per atom above the lowest. A frozen 4f shell overstates the lanthanides' contraction.", "Promethium has no stable isotope, so this crystal is radioactive.", "r²SCAN can give a metal moments that are too large, or that the real one lacks, and can choose the wrong order.", "The moment on Ce is the spin alone, without the orbital moment, which opposes the spin and is usually larger."], "caution": "Some of these results are doubtful; see the notes after them.", "values": {"formation_energy_eV_per_atom": -1.671, "energy_above_hull_meV_per_atom": 3, "band_gap_eV": 0.0, "states_at_fermi_level_per_eV_per_atom": 0.54, "unenhanced_sommerfeld_coefficient_mJ_per_K2_per_mol_of_atoms": 1.26, "density_g_per_cm3": 7.73, "volume_Å3_per_atom": 16.7, "magnetic_order_without_the_4f_moments_of_Pm": "antiferromagnetic", "kind_of_order_is_decided_in_this_method": false, "net_moment_without_the_4f_moments_of_Pm_μB_per_formula_unit": 0.0, "dimensions_of_bonding": 3, "is_polar": false, "nearest_neighbours_Å": {"Ce–N": 2.48, "Pm–N": 2.57, "La–N": 2.63}, "neighbours": {"La": "6 N at 2.63 Å, 6 Pm (4 at 3.61 and 2 at 3.62 Å) and 6 Ce at 3.62 Å [LaN₆ octahedron]", "Ce1": "6 N (2 at 2.48 and 4 at 2.53 Å), 6 Ce (2 at 3.61 and 4 at 3.62 Å), 4 Pm at 3.61 Å and 2 La at 3.62 Å [CeN₆ octahedron, angles 87 to 93°]", "Ce2": "6 N (2 at 2.48, 2 at 2.53 and 2 at 2.55 Å), 6 Ce (3 at 3.61, 2 at 3.62 and 1 at 3.63 Å), 4 Pm (2 at 3.61 and 2 at 3.62 Å) and 2 La at 3.62 Å [CeN₆ octahedron]", "Pm": "6 N (2 at 2.57 and 4 at 2.58 Å), 6 Ce (4 at 3.61 and 2 at 3.62 Å), 3 Pm (1 at 3.61 and 2 at 3.62 Å) and 3 La (2 at 3.61 and 1 at 3.62 Å) [PmN₆ octahedron]", "N1": "3 Ce (1 at 2.48 and 2 at 2.55 Å), 2 Pm at 2.57 Å and 1 La at 2.63 Å", "N2": "3 Ce (1 at 2.48 and 2 at 2.53 Å), 2 Pm at 2.58 Å and 1 La at 2.63 Å"}, "lowest_mixture_of_other_formulas": [{"formula": "CePmN2", "space_group": "R-3m", "share_of_atoms": 0.667, "formation_energy_eV_per_atom": -1.7, "structure_is_by_analogy": true}, {"formula": "LaCeN2", "space_group": "R-3m", "share_of_atoms": 0.333, "formation_energy_eV_per_atom": -1.619, "structure_is_from": "the Materials Project"}], "energy_above_that_mixture_meV_per_atom": 3}, "structure": {"cell": {"a": 6.261, "b": 10.844, "c": 6.26, "beta": 109.44}, "sites": [["La", "2a", 0, 0, 0], ["Ce", "2d", 0, 0.5, 0.5], ["Ce", "4h", 0, 0.1675, 0.5], ["Pm", "4g", 0, 0.3335, 0], ["N", "4i", 0.2535, 0, 0.7393], ["N", "8j", 0.2427, 0.33, 0.7381]], "relaxed_in": "r²SCAN", "before_relaxation": {"source": "a calculated one from the Alexandria database", "space_group": "C2/m", "cell": {"a": 6.251, "b": 10.824, "c": 6.246, "beta": 109.48}, "sites": [["La", "2a", 0, 0, 0], ["Ce", "2d", 0, 0.5, 0.5], ["Ce", "4h", 0, 0.1673, 0.5], ["Pm", "4g", 0, 0.3334, 0], ["N", "4i", 0.2511, 0, 0.7343], ["N", "8j", 0.2413, 0.3302, 0.7336]]}}, "notes_on_the_results": {"notes": ["Through its 6 N, La shares edges with 6 Ce and 6 Pm, and corners with 6 Ce. Through its 6 N, each Ce shares edges with 2 La, 6 Ce and 4 Pm, and corners with 2 La and 4 Pm. Through its 6 N, Pm shares edges with 3 La, 6 Ce and 3 Pm, and corners with 6 Ce.", "The formation energy is relative to double hcp La, fcc Ce, double hcp Pm and N₂ molecules.", "The magnetic order is undecided, since the lowest states are too close to rank with confidence."]}, "run_times": {"relaxation_and_ground_state": ["The learned potential PET-OMat, first guess at the structure, which DFT may not use (12 atoms): 8 s on 4 vCPUs (AMD EPYC).", "Our DFT code, r²SCAN single point, 2 runs (12 atoms): 15 s (192 k-points, light settings) and 18 s (60 k-points, spin-polarised) on 4 vCPUs (Intel Xeon).", "Our DFT code, r²SCAN single point, 19 runs (spin-polarised): from 12 s (12 atoms, 192 k-points, light settings) to 71 s (24 atoms, 256 k-points) on 16 vCPUs (Intel Xeon), summing to 13 min.", "Our DFT code, r²SCAN relaxation (12 atoms, 6×6×6 k-mesh, spin-polarised, 5 steps): 40 s on 16 vCPUs (Intel Xeon).", "Our DFT code, r²SCAN single point with band energies (24 atoms, 256 k-points, bands at 180 k-points, spin-polarised): 2.2 min on 16 vCPUs (Intel Xeon).", "Together these used 4.2 vCPU-hours."]}}